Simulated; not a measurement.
{"material": "amorphous SiO₂/largely crystalline HfO₂ with an oxide layer of 50% Nb and 50% Y", "family": "dipole layers between amorphous silica and largely crystalline hafnia", "design": {"dopant": "Nb", "codopant": "Y", "share": 50}, "added_cations_1e14_per_cm2": {"Nb": 3.63, "Y": 3.63}, "method": "Learned potentials made this structure. NEP89 quenched the two films, and PET-MAD relaxed them, and then, with every mass set to 25 u, melted the middle of the stack at 5000 K, held it at 3200 K for 4.5 ps, cooled it to 1400 K in 9 ps and then to 100 K, and relaxed it. r²SCAN at 500 eV (PAW, Γ point, dipole correction) then relaxed it for up to 12 steps, towards 0.12 eV/Å. Atoms tagged 0 stayed where the potentials put them, and those tagged 2 moved as one body. The undoped stacks' and crystalline oxides' values were calculated beforehand in the DFT code, with the same PAW files. A threshold shift is the vacuum step of a blank, which is the same stack with a layer of HfO₂, less this stack's.", "check_against_measurements": "This method missed its check: for six elements, differences between mean shifts were 0.32 V off, where 0.25 was allowed and predicting no change gives 0.44. That supports a large change's direction, and not its size. The other quantities are unchecked. No measured shift was compared for Nb. Measured with Y alone, in other stacks: −0.14 V for 0.1 nm of its oxide, and −0.22 V for 0.7 nm (Zheng et al., IEEE Transactions on Electron Devices, 2022).", "limits": "There is no silicon channel, gate metal or fixed charge, and the layer was put at the interface by hand. The potentials have no explicit long-range electrostatics. PET-MAD's energies favour large dipoles more than r²SCAN's do, so it probably exaggerates differences between layers. The slab's free faces can set its gap. The melt's height is fixed by an assumed volume for each oxide, which the added thickness mostly repeats.", "note": "This is one small glass. Its step scatters from glass to glass by 0.6 to 1.2 V, depending on the layer, so only the mean of many is a prediction. A state's shares are as the DFT code divides it among the atoms, and another division would give other shares.", "zero_of_the_shifts": "The blank only adds HfO₂ to HfO₂, which should shift nothing, yet its vacuum step lies 0.26 ± 0.05 V from that of the stack with no layer, for an unknown cause. So the zero of these shifts is unsure by about that much, and those from the blank were mostly more negative than the measured ones. This layer's mean shift is negative from the blank and positive from the stack with no layer, so the calculation doesn't show which way it moves a threshold.", "threshold_shift_of_all_cells_V": {"mean": -0.158, "standard_error": 0.061, "cells": 126, "mean_from_the_stack_with_no_layer": 0.104}, "r2SCAN": {"vacuum_step_hafnia_less_silica_eV": -2.345, "slab_gap_eV": 2.24, "highest_filled_state_shares": {"O": 0.95, "Si": 0.04, "Hf": 0.0, "Y": 0.01, "Nb": 0.0}, "lowest_empty_state_shares": {"O": 0.36, "Si": 0.0, "Hf": 0.05, "Y": 0.07, "Nb": 0.52}, "threshold_shift_V": 0.82, "largest_force_left_eV_per_angstrom": 0.051, "dopants": {"Nb": {"effective_coordination_number": 4.86, "oxygen_bond_angstrom": 1.94, "share_of_its_oxygens_on_Si": 0.24, "share_of_its_oxygens_on_Hf": 0.62}, "Y": {"effective_coordination_number": 4.99, "oxygen_bond_angstrom": 2.254, "share_of_its_oxygens_on_Si": 0.44, "share_of_its_oxygens_on_Hf": 0.39}}, "Si_O_Si_bridges": 41, "oxygens_on_one_Si": 14, "O_O_bonds": 0}, "structure_from_the_learned_potentials": {"cell_angstrom": [10.5, 10.5, 29.0], "elements": "O Si Si O O O Si O O O O Si O Si Si O Si Si O O O Si Si O O O O O O O O O Si O O O Si Si O O O Si O O O O Si O Si O Si O O O O Si O O Si Si O O Si Si O O Si O Si O O O Hf O O Hf O O Hf O O O Hf Hf Hf O O Hf O O Hf O O Hf O O O Hf O O O O O O Hf Hf O O O O O O O O O O O Hf Hf O O O O O O Hf Hf O O Hf O O Hf Hf Hf O O O O Hf O Hf Hf Hf Y O O O O O O O Nb Nb Nb O O Y O O O Y O Y O O Nb O", "tags": "110111100111101011111011101101111001010000000011000001100111110010010000122122112221122122111222111111122111211212221221112122122211222221111221111111111111111111111111", "positions_angstrom": [[1.589, 2.532, 9.48], [1.792, 8.145, 9.32], [0.545, 3.571, 8.722], [0.543, 2.782, 11.878], [10.195, 4.226, 9.917], [8.653, 3.944, 11.9], [2.908, 9.802, 11.66], [4.433, 6.752, 5.136], [5.133, 9.379, 5.631], [8.87, 9.45, 10.348], [4.803, 5.475, 9.375], [9.404, 7.909, 10.533], [6.995, 10.299, 12.522], [8.955, 9.348, 6.772], [5.824, 9.514, 11.711], [5.259, 4.156, 5.191], [8.837, 8.018, 15.469], [7.703, 10.457, 13.985], [7.762, 8.165, 16.698], [5.072, 1.772, 10.101], [9.012, 7.227, 11.955], [8.358, 6.497, 8.026], [3.062, 8.054, 14.21], [4.368, 5.552, 12.52], [3.04, 3.232, 11.686], [4.256, 7.725, 7.573], [8.833, 6.776, 9.523], [8.347, 8.988, 14.282], [6.817, 6.023, 7.949], [2.456, 8.718, 12.849], [4.71, 7.556, 14.263], [5.76, 7.91, 11.933], [5.866, 0.648, 9.299], [9.848, 2.943, 7.748], [9.446, 10.3, 7.986], [4.398, 10.153, 12.195], [4.066, 5.213, 5.569], [1.892, 2.256, 11.089], [5.896, 3.523, 7.602], [5.955, 1.586, 5.676], [10.474, 4.151, 5.459], [6.244, 3.152, 6.056], [1.408, 8.662, 7.809], [2.59, 8.597, 5.568], [10.284, 9.016, 5.846], [8.441, 7.936, 7.346], [5.47, 6.667, 12.936], [9.484, 1.6, 10.306], [6.064, 0.06, 6.29], [7.864, 3.404, 5.869], [1.165, 8.214, 6.276], [2.559, 4.74, 5.122], [1.379, 4.453, 7.625], [7.436, 0.989, 9.109], [2.084, 0.693, 11.52], [1.242, 4.994, 6.073], [0.971, 6.608, 6.105], [2.516, 6.693, 9.167], [9.696, 3.086, 10.998], [8.851, 0.334, 9.438], [5.897, 9.734, 10.131], [6.799, 4.136, 9.973], [9.262, 3.897, 6.534], [3.867, 6.323, 8.362], [2.79, 9.1, 10.196], [5.434, 0.229, 7.79], [4.122, 8.143, 5.975], [0.502, 7.974, 10.271], [6.134, 4.733, 8.663], [9.126, 5.378, 7.175], [7.634, 10.082, 6.133], [3.843, 5.244, 7.168], [3.611, 2.225, 18.488], [5.407, 7.696, 22.062], [5.406, 10.419, 21.868], [6.978, 2.225, 18.476], [8.906, 7.696, 22.06], [7.158, 5.21, 23.823], [0.259, 1.987, 18.127], [3.7, 4.111, 15.09], [8.909, 10.419, 21.869], [0.156, 2.769, 23.873], [8.907, 3.917, 23.45], [8.975, 5.086, 19.774], [8.077, 4.701, 16.141], [3.656, 5.21, 23.823], [8.905, 2.445, 22.06], [1.63, 9.96, 19.807], [3.656, 8.018, 23.875], [7.156, 2.768, 23.878], [9.062, 10.233, 19.761], [7.335, 9.061, 19.478], [8.789, 3.959, 14.434], [8.908, 9.166, 23.452], [0.157, 8.018, 23.874], [0.158, 10.46, 23.825], [0.191, 6.133, 20.156], [1.773, 4.822, 19.56], [0.032, 8.996, 20.367], [8.805, 6.424, 15.034], [7.11, 6.356, 20.166], [4.25, 1.788, 16.223], [8.312, 5.784, 17.919], [0.156, 5.21, 23.823], [1.907, 3.916, 23.449], [6.985, 7.425, 18.353], [3.603, 8.964, 20.136], [9.715, 3.332, 16.728], [7.156, 10.459, 23.825], [3.548, 3.801, 19.981], [7.241, 3.797, 19.725], [8.908, 5.17, 21.866], [2.604, 6.017, 18.018], [1.908, 10.419, 21.868], [5.407, 5.17, 21.867], [5.407, 2.445, 22.062], [7.023, 0.994, 20.237], [5.407, 3.916, 23.45], [7.156, 6.581, 22.349], [2.179, 0.702, 18.077], [8.892, 1.095, 14.048], [5.112, 8.695, 18.062], [1.907, 2.444, 22.06], [0.206, 5.485, 13.041], [3.657, 2.769, 23.876], [3.656, 1.33, 22.351], [5.345, 4.824, 19.754], [7.157, 8.018, 23.877], [1.906, 5.17, 21.867], [1.907, 9.166, 23.451], [0.307, 1.137, 20.161], [3.703, 6.336, 20.262], [0.156, 6.58, 22.349], [5.408, 9.166, 23.452], [0.155, 1.33, 22.35], [1.906, 7.696, 22.058], [3.657, 10.46, 23.826], [1.934, 3.285, 18.106], [3.826, 1.067, 20.171], [1.117, 9.731, 16.633], [5.232, 6.271, 18.2], [7.156, 1.33, 22.351], [3.656, 6.581, 22.349], [5.418, 10.14, 19.819], [4.926, 10.218, 16.223], [6.068, 4.996, 15.787], [5.232, 3.459, 18.205], [10.452, 10.102, 18.198], [8.784, 1.405, 18.422], [5.479, 0.8, 18.169], [6.542, 0.239, 15.079], [6.874, 5.924, 13.195], [3.603, 7.574, 18.798], [9.987, 2.453, 14.973], [8.91, 5.572, 12.962], [2.957, 9.158, 15.46], [10.346, 8.478, 15.865], [2.269, 4.659, 13.308], [0.396, 1.085, 16.127], [2.124, 8.578, 18.135], [10.386, 3.734, 19.378], [4.019, 5.873, 16.087], [5.699, 2.807, 13.608], [5.3, 3.516, 11.393], [2.429, 6.628, 14.635], [1.023, 3.107, 14.397], [5.365, 3.097, 15.332], [7.093, 2.825, 16.463]]}, "structure_after_r2SCAN": {"cell_angstrom": [10.5, 10.5, 29.0], "elements": "O Si Si O O O Si O O O O Si O Si Si O Si Si O O O Si Si O O O O O O O O O Si O O O Si Si O O O Si O O O O Si O Si O Si O O O O Si O O Si Si O O Si Si O O Si O Si O O O Hf O O Hf O O Hf O O O Hf Hf Hf O O Hf O O Hf O O Hf O O O Hf O O O O O O Hf Hf O O O O O O O O O O O Hf Hf O O O O O O Hf Hf O O Hf O O Hf Hf Hf O O O O Hf O Hf Hf Hf Y O O O O O O O Nb Nb Nb O O Y O O O Y O Y O O Nb O", "tags": "110111100111101011111011101101111001010000000011000001100111110010010000122122112221122122111222111111122111211212221221112122122211222221111221111111111111111111111111", "positions_angstrom": [[1.574, 2.497, 9.458], [1.784, 8.114, 9.3], [0.545, 3.571, 8.722], [0.537, 2.734, 11.857], [10.213, 4.215, 9.931], [8.606, 3.858, 11.84], [2.869, 9.74, 11.618], [4.433, 6.752, 5.136], [5.133, 9.379, 5.631], [8.888, 9.413, 10.354], [4.808, 5.482, 9.376], [9.414, 7.873, 10.53], [6.952, 10.178, 12.425], [8.955, 9.348, 6.772], [5.755, 9.414, 11.648], [5.259, 4.156, 5.191], [8.734, 7.856, 15.368], [7.654, 10.324, 13.883], [7.652, 7.991, 16.587], [5.04, 1.688, 10.124], [9.002, 7.18, 11.944], [8.358, 6.497, 8.026], [2.988, 7.935, 14.112], [4.281, 5.473, 12.499], [3.028, 3.142, 11.653], [4.256, 7.725, 7.573], [8.841, 6.748, 9.522], [8.268, 8.847, 14.194], [6.817, 6.023, 7.949], [2.392, 8.625, 12.766], [4.65, 7.483, 14.199], [5.669, 7.813, 11.857], [5.844, 0.585, 9.306], [9.848, 2.943, 7.748], [9.446, 10.3, 7.986], [4.353, 10.068, 12.184], [4.066, 5.213, 5.569], [1.874, 2.185, 11.05], [5.896, 3.523, 7.602], [5.955, 1.586, 5.676], [10.474, 4.151, 5.459], [6.244, 3.152, 6.056], [1.408, 8.662, 7.809], [2.59, 8.597, 5.568], [10.284, 9.016, 5.846], [8.441, 7.936, 7.346], [5.401, 6.576, 12.863], [9.503, 1.563, 10.278], [6.064, 0.06, 6.29], [7.864, 3.404, 5.869], [1.165, 8.214, 6.276], [2.559, 4.74, 5.122], [1.379, 4.453, 7.625], [7.417, 0.925, 9.183], [2.034, 0.625, 11.504], [1.242, 4.994, 6.073], [0.971, 6.608, 6.105], [2.502, 6.66, 9.159], [9.692, 3.043, 10.966], [8.851, 0.291, 9.441], [5.825, 9.638, 10.074], [6.785, 4.108, 9.966], [9.262, 3.897, 6.534], [3.867, 6.323, 8.362], [2.794, 9.076, 10.146], [5.434, 0.229, 7.79], [4.122, 8.143, 5.975], [0.511, 7.937, 10.274], [6.134, 4.733, 8.663], [9.126, 5.378, 7.175], [7.634, 10.082, 6.133], [3.843, 5.244, 7.168], [3.479, 2.0, 18.319], [5.285, 7.453, 21.9], [5.284, 10.176, 21.707], [6.862, 1.996, 18.315], [8.784, 7.453, 21.899], [7.036, 4.967, 23.662], [0.122, 1.758, 17.981], [3.619, 3.939, 15.004], [8.787, 10.176, 21.707], [0.034, 2.526, 23.712], [8.785, 3.674, 23.288], [8.862, 4.856, 19.618], [7.997, 4.511, 16.01], [3.534, 4.967, 23.662], [8.783, 2.202, 21.899], [1.497, 9.72, 19.65], [3.534, 7.775, 23.714], [7.034, 2.525, 23.717], [8.935, 10.002, 19.603], [7.201, 8.831, 19.34], [8.749, 3.807, 14.32], [8.786, 8.923, 23.29], [0.035, 7.775, 23.713], [0.036, 10.218, 23.664], [0.078, 5.898, 20.002], [1.653, 4.592, 19.395], [-0.101, 8.749, 20.198], [8.702, 6.267, 14.927], [6.988, 6.127, 20.016], [4.141, 1.576, 16.091], [8.218, 5.59, 17.78], [0.034, 4.968, 23.662], [1.785, 3.673, 23.288], [6.866, 7.2, 18.214], [3.484, 8.729, 19.996], [9.603, 3.133, 16.61], [7.034, 10.216, 23.664], [3.426, 3.578, 19.813], [7.128, 3.572, 19.558], [8.786, 4.927, 21.704], [2.498, 5.787, 17.868], [1.786, 10.176, 21.707], [5.285, 4.927, 21.706], [5.285, 2.202, 21.901], [6.891, 0.771, 20.085], [5.285, 3.674, 23.289], [7.034, 6.338, 22.188], [2.061, 0.473, 17.946], [8.851, 0.943, 13.906], [4.982, 8.459, 17.897], [1.785, 2.202, 21.899], [0.142, 5.373, 12.985], [3.535, 2.526, 23.715], [3.534, 1.087, 22.19], [5.225, 4.592, 19.589], [7.035, 7.775, 23.716], [1.784, 4.927, 21.705], [1.785, 8.923, 23.289], [0.174, 0.898, 20.022], [3.575, 6.105, 20.108], [0.034, 6.337, 22.188], [5.286, 8.924, 23.29], [0.033, 1.087, 22.189], [1.784, 7.454, 21.897], [3.535, 10.217, 23.665], [1.797, 3.054, 17.966], [3.719, 0.844, 20.009], [1.018, 9.545, 16.493], [5.123, 6.038, 18.055], [7.034, 1.088, 22.19], [3.534, 6.338, 22.188], [5.292, 9.914, 19.657], [4.862, 10.013, 16.054], [6.0, 4.809, 15.656], [5.112, 3.23, 18.05], [10.34, 9.896, 18.058], [8.657, 1.165, 18.272], [5.378, 0.564, 18.009], [6.496, 0.124, 14.977], [6.805, 5.827, 13.093], [3.47, 7.347, 18.645], [9.93, 2.304, 14.844], [8.853, 5.498, 12.881], [2.856, 9.031, 15.356], [10.251, 8.275, 15.76], [2.187, 4.532, 13.216], [0.297, 0.895, 15.996], [1.987, 8.349, 17.991], [10.254, 3.5, 19.241], [3.978, 5.724, 15.936], [5.64, 2.651, 13.52], [5.285, 3.45, 11.355], [2.373, 6.506, 14.534], [0.987, 2.981, 14.363], [5.27, 2.906, 15.233], [7.004, 2.644, 16.342]]}, "run_times": ["melt and quench of 2 cells with the learned potential PET-MAD, 64 runs (168 atoms): 2,430 to 6,181 s each on 4 vCPUs (AMD EPYC, Intel Xeon).", "r²SCAN relaxation, 128 runs (168 atoms): 105 to 1,023 s each on 16 vCPUs (AMD EPYC, Intel Xeon).", "HSE06 single point, 4 runs (168 atoms): 433 to 1,474 s each on 16 vCPUs (AMD EPYC, Intel Xeon)."]}